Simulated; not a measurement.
{"formula": "Cr2FeIr8", "space_group": "C2/m", "property": "plasma frequency and Fermi velocity", "method": {"name": "r²SCAN", "program": "The DFT code and BoltzTraP2 26.3.1", "known_error": "In our tests on 28 metals, its plasma frequencies missed the measured ones by 13% in the median and were mostly too high, most of all in the magnets Fe and FeSn, at 1.7 and 2.6 times the measured."}, "notes": ["BoltzTraP2 interpolated the bands from 11156 irreducible k-points. The sums over the Fermi surface are at 300 K, without spin–orbit coupling. The plasma frequency is Drude's, unscreened. All electrons are taken to have one mean free path λ, which isn't calculated. Correlations that make electrons heavier are left out.", "These are the figures of the magnetic order that is given, and can change much with that order.", "The remaining notes are on the crystal's structure and ground state.", "r²SCAN puts the magnetic metals Cr, Fe and Co too low in energy beside many of their compounds, so one that has been made can seem unstable, most of all where that element is among its competing phases.", "r²SCAN can give a metal moments that are too large, or that the real one lacks, and can choose the wrong order."], "structure": {"cell": {"a": 13.693, "b": 3.815, "c": 6.02, "beta": 105.36}, "sites": [["Cr", "4i", 0.27, 0, 0.3584], ["Fe", "2a", 0, 0, 0], ["Ir", "4i", 0.0944, 0, 0.4542], ["Ir", "4i", 0.1814, 0, 0.9073], ["Ir", "4i", 0.3619, 0, 0.8145], ["Ir", "4i", 0.4543, 0, 0.273]], "relaxed_in": "r²SCAN", "starting_structure": "a calculated one from the Alexandria database"}, "values": {"plasma_frequency_eV": 3.01, "rms_fermi_velocity_1e5_m_per_s": 2.47, "resistivity_times_mean_free_path_1e-16_ohm_m2": 14.5, "lowest_plasma_frequency_eV": 2.6, "highest_plasma_frequency_eV": 3.4, "resistivity_times_mean_free_path_along_best_axis_1e-16_ohm_m2": 11.3, "resistivity_times_mean_free_path_along_worst_axis_1e-16_ohm_m2": 19.2}, "ground_state": {"method": "r²SCAN", "program": "dft", "energy_above_hull_meV_per_atom": 64, "magnetic_order": "antiferromagnetic"}, "notes_on_the_results": {"notes": ["The plasma frequency is 3.40 eV along b, 2.99 at 26° from [101] and 2.60 at 18° from [10−1], with a root mean square of 3.01. On their own k-mesh, these sums have 0.78 states per eV and atom at the Fermi level.", "The resistivity times λ is 11.3 × 10⁻¹⁶ Ω m² along b, 15.1 at 22° from [101] and 19.2 at 22° from [10−1], with a harmonic mean of 14.5."]}, "run_times": {"this_property": ["r²SCAN single point with band energies, 72 runs (22 atoms, 294 k-points, spin-polarised): from 59 s to 5.3 min (both of those: bands at 286 k-points) on 16 vCPUs, summing to 3.4 h.", "BoltzTraP2, band interpolation and Boltzmann transport, 4 runs (22 atoms): from 3 s (30 bands, 72 irreducible k-points) to 13 s (34 bands, 1,388 irreducible k-points) on 4 vCPUs (AMD EPYC), summing to 25 s.", "BoltzTraP2, band interpolation and Boltzmann transport, 2 runs (22 atoms, 34 bands): 43 s (3,864 irreducible k-points) and 5.9 min (11,156 irreducible k-points) on 32 vCPUs (AMD EPYC).", "Together these used 58 vCPU-hours."]}}